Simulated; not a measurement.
{"formula": "FeCuAl2", "space_group": "P4/mmm", "property": "magnetic ground state among collinear orders", "method": {"name": "r²SCAN", "program": "dft", "known_error": "On metals of V to Ni other than oxides and halides in our tests, it told rightly whether a magnet has a net moment or is an antiferromagnet in 82 of 96, made strong magnets' net moments 14% too large on average, and gave moments to 13 of 22 that have no magnetic order. Its competing phases and elements may have used any of our builds. Put on one zero, their energies agreed within 0.13 meV per atom in nine of ten, but about one magnetic run in fifty ended in another state."}, "notes": ["The moments are spins alone, and a site's is that within a sphere whose radius is about 0.4 of its atom's shortest bond.", "Plain r²SCAN's moments in the antiferromagnetic metals that we tested were about right where the measured ones are large, but 1 to 2 μB too high where those are about 2 μB or less. Plain r²SCAN also gives moments, small or large, to many metals that have no magnetic order."], "caution": "Some of these results are doubtful; see the notes after them.", "structure": {"cell": {"a": 2.937, "c": 5.739}, "sites": [["Fe", "1a", 0, 0, 0], ["Cu", "1b", 0, 0, 0.5], ["Al", "2h", 0.5, 0.5, 0.2339]], "relaxed_in": "r²SCAN", "starting_structure": "a calculated one from the Alexandria database"}, "values": {"magnetic_order": "antiferromagnetic", "kind_of_order_is_decided_in_this_method": true, "net_moment_μB_per_formula_unit": 0.0, "site_moments_μB": {"Fe": [1.3, -1.3]}, "list_of_orders": [{"order": "the ground state's order (spins opposed in all of the Fe–Fe pairs at 2.92 Å, none at 4.12 Å and none at 5.70 Å)", "energy_meV_per_magnetic_atom": -80}, {"order": "spins opposed in all of the Fe–Fe pairs at 2.92 Å, none at 4.12 Å and half at 5.70 Å", "energy_meV_per_magnetic_atom": -60}, {"order": "spins opposed in all of the Fe–Fe pairs at 2.92 Å, none at 4.12 Å and all at 5.70 Å (1.0 μB on Fe)", "energy_meV_per_magnetic_atom": -40}, {"order": "spins opposed in half of the Fe–Fe pairs at 2.92 Å, half at 4.12 Å and none at 5.70 Å (0.6 μB on Fe)", "energy_meV_per_magnetic_atom": -6.2}, {"order": "parallel spins (0.1 μB on Fe)", "energy_meV_per_magnetic_atom": 0}]}, "ground_state": {"method": "r²SCAN", "program": "dft", "energy_above_hull_meV_per_atom": 0}, "notes_on_the_results": {"notes": ["By their coarse meshes of k-points, the list's energies can be several meV off.", "Spins are opposed in all of the Fe–Fe pairs at 2.94 Å and in none at 4.15 Å. The spins form alternating (110) layers, 2.1 Å apart.", "This is the lowest state found from 14 collinear starts. The list's distances and energies, per Fe, are from rougher runs with fewer k-points, on the structure relaxed from parallel spins. With the two compared states relaxed and with the full k-points, this state lies 88 meV per Fe below parallel spins. The list leaves out further states, from −0.1 up."]}}